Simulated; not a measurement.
{"formula": "Ca2MgWN4", "space_group": "Pmn2_1", "property": "lattice thermal conductivity", "of": {"temperature_K": 600}, "method": {"name": "the phonons' Boltzmann equation by relaxation times, with three-phonon and isotope scattering, and wave-like tunnelling between branches, on forces from r²SCAN", "program": "The DFT code and phono3py 4.13, with our own scripts for the force constants", "known_error": "In our tests near 300 K, some in PBEsol, crystals that were too anharmonic for this method or had imaginary modes came out at 0.3 to 4 times the measured value."}, "notes": ["Ca and Mg are ordered here on sites with like surroundings, over which a real sample may mix them at random. The conductivity is the ordered model's. Scattering by disorder is left out, so the disordered alloy's may be several times lower, above all where it mixes unlike masses.", "Wavevectors q are in the reciprocal axes of the conventional cell.", "The values leave out spin–orbit coupling.", "The remaining notes are on the crystal's structure and ground state.", "The gap in r²SCAN is typically 20 to 30% too narrow, by our tests."], "caution": "Some of these results are doubtful; see the notes after them.", "structure": {"cell": {"a": 7.071, "b": 6.418, "c": 5.427}, "sites": [["Ca", "4b", 0.2471, 0.1762, 0], ["Mg", "2a", 0, 0.3476, 0.4828], ["W", "2a", 0, 0.6616, 0.9754], ["N", "2a", 0, 0.3936, 0.104], ["N", "2a", 0, 0.6379, 0.6376], ["N", "4b", 0.2273, 0.8069, 0.0517]], "relaxed_in": "r²SCAN", "starting_structure": "a calculated one from the Alexandria database"}, "values": {"conductivity_W_per_m_K": null}, "ground_state": {"method": "r²SCAN", "program": "dft", "energy_above_hull_meV_per_atom": 35, "magnetic_order": "none"}, "notes_on_the_results": {"notes": ["The conductivity isn't settled, since the fitted force constants give imaginary phonons, among them one of 5i cm⁻¹ at q = (0, 1/5, 0) (in the Brillouin zone of Pmn2_1), moving the atoms mostly along a, with 53% of its kinetic energy on W, 23% on Ca and 16% on N, which may be the fit's error or a real instability.", "With the imaginary modes simply left out, phono3py gives 5.5 W/(m K) at 600 K, as a mean over directions, with principal values from 4.2 to 6.5. That is by relaxation times and tunnelling, and without four-phonon scattering. It may be far off, and counts as no value. In our test in DFT, five real crystals with modes of up to 110i cm⁻¹ came out at 0.3 to 1.9 times their measured conductivities.", "Its harmonic spectrum, by frozen waves, leaves it unsettled whether any mode is imaginary. The lowest came out at 4i cm⁻¹ at q = (0, 1/3, 0)."]}, "run_times": {"this_property": ["Drawing of randomly displaced supercells: 2 s on 4 vCPUs (AMD EPYC).", "r²SCAN single point, 62 runs: from 9 s (80 atoms, 4 k-points) to 22 s (80 atoms, 2×2×2 k-mesh) on 16 vCPUs, summing to 13 min.", "r²SCAN single point, 28 runs: from 17 s (48 atoms, 4 k-points) to 32 s (64 atoms, 4 k-points) on 4 vCPUs (AMD EPYC), summing to 12 min.", "r²SCAN DFPT permittivity and Born charges with their ground state (16 atoms, 48 k-points, further k-points of its own for the field's response): 16 s on 16 vCPUs (AMD EPYC).", "phono3py, harmonic phonons, after a fit of force constants to given forces (16 atoms, 441 q-points): 71 s on 16 vCPUs (Intel Xeon).", "phono3py, phonon Boltzmann transport by relaxation times with three-phonon scattering, after a fit of force constants to given forces (16 atoms, 441 q-points): 2.2 min on 16 vCPUs (Intel Xeon).", "Together these used 5.2 vCPU-hours."]}}